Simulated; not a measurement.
{"formula": "YSc2In3Se6", "space_group": "C2/m", "property": "point defect", "of": {"defect": "Mg on Y's site"}, "method": {"name": "HSE06 supercell at one k-point, with the atoms held where r²SCAN+rVV10 left them after a search in PBEsol, and corrected for its size", "program": "VASP 6.6.1, with our DFT code for the band gap and the permittivities, and pydefect 0.10.1 for the correction"}, "notes": ["Charges from +1 to −1 were calculated, in a supercell of 48 atoms whose images lie 11.2 Å apart. There, at one mean-value k-point, away from Γ, VASP relaxed eight defect structures with PBEsol, and then, with r²SCAN+rVV10, the best at each charge that the defect held. A relaxation stops, often at its first step in the second functional, once it is predicted to gain under 4 meV more in the first or 8 meV in the second, and that gain is counted. One that runs out of steps may have up to 50 meV left. The size correction (after Kumagai and Oba) uses a static permittivity of 30 to 54 by axis.", "Only the nearest neighbours are listed, so longer bonds may be left out.", "A shallow level's depth isn't the hybrid's own, since the model takes its mass and permittivity from the study in r²SCAN."], "caution": "Some of these results are doubtful; see the notes after them.", "structure": {"cell": {"a": 6.879, "b": 11.895, "c": 7.959, "beta": 106.67}, "sites": [["Y", "2a", 0, 0, 0], ["Sc", "4g", 0, 0.3332, 0], ["In", "2d", 0, 0.5, 0.5], ["In", "4h", 0, 0.1625, 0.5], ["Se", "4i", 0.2799, 0, 0.7994], ["Se", "8j", 0.2414, 0.1733, 0.2053]], "relaxed_in": "r²SCAN+rVV10", "starting_structure": "a calculated one from the Alexandria database"}, "values": {"host_band_gap_eV": 0.73, "stable_charges": [0, -1], "transition_levels": [{"charges": "0/-1", "above_valence_band_eV": 0.0, "below_conduction_band_eV": 0.73, "kind": "shallow acceptor"}]}, "ground_state": {"method": "r²SCAN+rVV10", "program": "our DFT code", "energy_above_hull_meV_per_atom": 40, "magnetic_order": "none"}, "notes_on_the_results": {"notes": ["VASP then ran HSE06 on two of the defect's structures and on the perfect cell, with the atoms held. Those are the states that were stable in r²SCAN or might become so, and the hybrid hasn't tested any other charge. The valence-band top is the perfect cell's highest level, moved by r²SCAN's step from its k-point to the true top, and the gap of 0.7 eV is HSE06's by our DFT code.", "As the Fermi level rises through the gap, the defect's charge goes from 0 to −1. (0/−1) is shallow: no deeper state of its hole was found, and a hydrogen-like model with a calculated band mass of 0.22 free-electron masses binds it by under 0.01 eV. No positive state was found to be stable in the gap.", "Counting from the valence-band top, the study from r²SCAN+rVV10's energies, in the same gap, has (0/−1) shallow, under 0.01 eV from the valence-band top by a hydrogen-like model.", "At a charge of −1, it has 6 Se at 2.76 to 2.80 Å, where Y had 6 Se at 2.84 Å.", "In HSE06 some of the charge is in a band at a charge of 0, so that state is left out.", "These further numbers aren't settled. A state at a charge of 0 isn't counted, since some of the charge is in a band. If it is counted, then by HSE06's own states, at 0 and −1, (0/−1) lies 0.55 eV inside the valence band. The energy of so spread a hole depends on the cell. At its one k-point, the perfect crystal's highest filled level lies 0.74 eV below the valence-band top, and the hole gains up to 0.10 eV by exchange with itself.", "The remaining notes are on the crystal's structure and ground state.", "In r²SCAN+rVV10, a gap as narrow as this crystal's is often half the real one, or less."], "on_the_method": {"known_error": "Only two deep acceptors' levels were checked, which were 0.06 and 0.13 eV deeper than measured."}}, "run_times": {"this_property": ["Our DFT code, r²SCAN single point (12 atoms, 30 k-points): 13 s on 4 vCPUs (AMD EPYC).", "Our DFT code, r²SCAN single point (12 atoms, 160 k-points): 11 s on 16 vCPUs (AMD EPYC).", "Our DFT code, r²SCAN single point with band energies, 2 runs (12 atoms, 84 k-points): 10 s (bands at 36 k-points) and 17 s (bands at 135 k-points) on 16 vCPUs (AMD EPYC).", "Our DFT code, HSE06 single point with band energies (12 atoms, 48 k-points, bands at 4 k-points): 3.6 min on 16 vCPUs (AMD EPYC).", "Our DFT code, r²SCAN single point with band energies (12 atoms, 63 k-points, bands at 4 k-points): 14 s on 4 vCPUs (AMD EPYC).", "Our DFT code, r²SCAN DFPT Γ-point phonons, permittivity and Born charges with their ground state (12 atoms, 84 k-points, 525-point k-mesh for the density and further k-points of its own for the field's response): 5.2 min on 16 vCPUs (AMD EPYC).", "pydefect, finite-size charge corrections, 8 runs: 2 to 3 s each on 4 vCPUs (Intel Xeon), summing to 17 s.", "Its runs, timed or not, include those on the perfect crystal, and the semilocal search for the defect's structures."]}}